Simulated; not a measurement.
{"formula": "Ag4SbS5", "space_group": "I4/m", "property": "Mössbauer parameters", "of": {"nucleus": "121Sb"}, "method": {"name": "r²SCAN", "program": "dft", "known_error": "In our tests its isomer shifts missed 16 measured ones by 0.5 mm/s on average, and its quadrupole couplings missed 83 measured ones of various elements, three of them Sb's, by 10% in the median."}, "notes": ["The parameters are for atoms at rest. Velocities are for the γ ray of 37.13 keV. The coupling is eQVzz, for the ground level's tabulated quadrupole moment Q of −543 mb (Stone, IAEA, INDC(NDS)-0833, 2021).", "The isomer shift is against InSb, from the density at the nucleus by a straight line that is fitted to the measured shifts of 16 sites. In our tests that line put InSb itself at +0.47 mm/s, and not at zero. How well it ranks similar crystals hasn't been tested.", "Spin–orbit coupling is left out, which can move the gradients at and beside Sb. In our tests it moved some heavy elements' by next to nothing, and Bi's in Bi₂Se₃ by over half."], "structure": {"cell": {"a": 8.567, "c": 5.261}, "sites": [["Ag", "8h", 0.2047, 0.3961, 0], ["Sb", "2a", 0, 0, 0], ["S", "2b", 0, 0, 0.5], ["S", "8h", 0.0798, 0.7083, 0]], "relaxed_in": "r²SCAN", "starting_structure": "a calculated one from the Alexandria database"}, "values": {"sites": {"Sb": {"isomer_shift_mm_per_s": -2.82, "quadrupole_coupling_mm_per_s": -5.51, "Vzz_1e21_V_per_m2": 12.6, "asymmetry": 0, "Vzz_axis": "along c (towards a neighbouring S)"}}}, "ground_state": {"method": "r²SCAN", "program": "dft", "energy_above_hull_meV_per_atom": 58, "magnetic_order": "none"}, "notes_on_the_results": {"notes": ["By Löwdin's projections, Sb's valence shell holds 1.66 s and 2.39 p electrons, of which the p orbital along the axis of Vzz holds 0.76 electrons, and the two across it 0.82 each on average. These counts move charge from anions to cations, so they compare only between sites with like neighbours, and to about 0.03 electron. In our tests an imbalance of under 0.2 electron followed the gradient poorly. In a few test crystals an s electron was worth about −19 mm/s of shift, and a p electron +1."]}, "run_times": {"this_property": ["r²SCAN single point with electric field gradients, 2 runs (10 atoms): 19 s (2,048 k-points) and 24 s (1,215 k-points) on 16 vCPUs (Intel Xeon).", "r²SCAN single point (10 atoms, 500 k-points): 36 s on 4 vCPUs (Intel Xeon).", "Together these used 14 vCPU-minutes."]}}